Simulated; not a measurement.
{"formula": "WPd6Al", "space_group": "P4/mmm", "property": "electric field gradients and quadrupole couplings", "method": {"name": "r²SCAN", "program": "our DFT code", "known_error": "In our tests on 74 crystals, none a known magnet or with a U, 83 quadrupole couplings lay typically 10% from the measured ones, but small ones can be far off, and in four salts with nearly degenerate d orbitals Fe's Mössbauer splittings were mostly 1.6 to 3 times too large."}, "notes": ["The gradients are for atoms at rest. Vzz is the tensor's principal value of largest size. A coupling is the size of eQVzz/h, for the isotope's tabulated quadrupole moment Q (Stone, IAEA, INDC(NDS)-0833, 2021). A site's number counts its element's sites in the structure's order.", "Spin–orbit coupling is left out, which can move the gradients at and beside W. In our tests it moved some heavy elements' by next to nothing, and Bi's in Bi₂Se₃ by over half.", "We haven't compared a gradient at W with measurement, so the known error doesn't cover it.", "The gradients are those of the magnetic state, whose order, uneven filling of the orbitals or slight distortion can give a site a gradient or an asymmetry that the structure's symmetry forbids. Where it makes a site's atoms differ, the largest is given. An NQR line leaves out the hyperfine field of that order, which would split it."], "caution": "Some of these results are doubtful; see the notes after them.", "structure": {"cell": {"a": 3.881, "c": 7.803}, "sites": [["W", "1a", 0, 0, 0], ["Pd", "1c", 0.5, 0.5, 0], ["Pd", "1d", 0.5, 0.5, 0.5], ["Pd", "4i", 0, 0.5, 0.2461], ["Al", "1b", 0, 0, 0.5]], "relaxed_in": "r²SCAN", "starting_structure": "a calculated one from the Alexandria database"}, "values": {"sites": {"W": {"Vzz_1e21_V_per_m2": 3.56, "asymmetry": 0.0}, "Pd1": {"Vzz_1e21_V_per_m2": -6.25, "asymmetry": 0.0, "isotope": "105Pd", "quadrupole_coupling_size_MHz": 99.7, "highest_NQR_line_MHz": 29.9}, "Pd2": {"Vzz_1e21_V_per_m2": -7.37, "asymmetry": 0.0, "isotope": "105Pd", "quadrupole_coupling_size_MHz": 118, "highest_NQR_line_MHz": 35.3}, "Pd3": {"Vzz_1e21_V_per_m2": -7.68, "asymmetry": 0.14, "isotope": "105Pd", "quadrupole_coupling_size_MHz": 123, "highest_NQR_line_MHz": 36.6}, "Al": {"Vzz_1e21_V_per_m2": 0.01}}}, "ground_state": {"method": "r²SCAN", "program": "our DFT code", "energy_above_hull_meV_per_atom": 73, "magnetic_order": "ferromagnetic", "kind_of_order_is_decided_in_this_method": false}, "notes_on_the_results": {"notes": ["By Löwdin's projections, Al's p orbital along the axis of Vzz holds 0.75 electrons, and the two across it 0.70 each on average. These counts move charge from anions to cations, so they compare only between sites with like neighbours, and to about 0.03 electron. In our tests an imbalance of under 0.2 electron followed the gradient poorly.", "The gradient at Pd1, Pd2 and Pd3 is what is left of large parts that cancel. In our repeats of gradients over 0.3 × 10²¹ V/m² that passed our other checks, our DFT code's and VASP's sizes differed by over a quarter at 3 of 36 sites of Pd and 12 of 55 of Pt.", "At W, Pd1, Pd2 and Pd3, a coarser mesh of k-points may change the gradient by up to a quarter, or by 0.04 × 10²¹ V/m² where it is small.", "At Al the asymmetry comes out as 0.00, with Vzz along c, and 27Al's coupling and highest NQR line as 0.05 and 0.015 MHz. Only Vzz is given as a value, and it shows only that the gradient is near zero, since in a metal so small a one may be mostly the k-mesh's noise.", "The remaining notes are on the crystal's structure and ground state.", "The magnetic order is undecided, since the lowest states are too close to rank with confidence. DFT often gives a metal weak moments that the real one lacks, so this one's may not be real.", "The moments vanish in a run with spin–orbit coupling, so the magnetic order that is given may exist only without it."]}, "run_times": {"this_property": ["Our DFT code, r²SCAN single point with electric field gradients, 2 runs (8 atoms, spin-polarised): 30 s (3,388 k-points) and 43 s (1,536 k-points) on 16 vCPUs.", "Our DFT code, r²SCAN single point (8 atoms, 784 k-points, spin-polarised): 1.8 min on 4 vCPUs (Intel Xeon).", "Together these used 27 vCPU-minutes."]}}